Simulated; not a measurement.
{"formula": "MnMoN2", "space_group": "Pbcm", "property": "altermagnetism and spin splitting", "method": {"name": "r²SCAN", "program": "dft", "known_error": "Its classing of a given order agreed with a second analysis for all 137 antiferromagnets in our tests, so it is as sure as the calculated order and structure."}, "notes": ["These values belong to the calculated collinear order, which may well not be the real one, and another order would have others.", "The remaining notes are on the crystal's structure and ground state.", "r²SCAN can choose the wrong magnetic order, or give one to a crystal that really has none."], "caution": "The crystal's structure or ground state is in some doubt; see the notes after the results.", "structure": {"cell": {"a": 2.896, "b": 5.037, "c": 11.014}, "sites": [["Mn", "4c", 0.2117, 0.25, 0], ["Mo", "4d", 0.2504, 0.2491, 0.25], ["N", "8e", 0.2526, 0.5838, 0.6319]], "relaxed_in": "r²SCAN", "starting_structure": "a calculated one from the Materials Project"}, "values": {"is_altermagnet": false, "largest_spin_moment_within_a_sphere_μB": 3.81, "best_other_order_less_best_altermagnet_meV_per_magnetic_atom": -224}, "ground_state": {"method": "r²SCAN", "program": "dft", "energy_above_hull_meV_per_atom": 11, "magnetic_order": "antiferromagnetic"}, "notes_on_the_results": {"notes": ["In the calculated order, spins are opposed in all of the Mn–Mn pairs at 2.80 Å and in all at 2.90 Å. The real crystal's pattern can be another.", "It isn't an altermagnet, since a translation takes one spin's atoms to the other's, which makes the two spins' bands the same at every k-point. Of the orders that were searched, the best altermagnet lies 224 meV per Mn higher. That compares the best order of each sort on the structure and k-points of the search's rougher runs, and so leaves out what each gains by relaxing.", "The remaining notes are on the crystal's structure and ground state.", "The crystal's relaxation began in space group P6_3/mmc with 8 atoms in the primitive cell, and didn't keep that symmetry.", "The crystal lies 11 meV per atom above another structure of this formula, one from our own calculations in space group P6_3/mmc.", "A non-collinear magnetic order, of which none was calculated, is likely to be lower.", "Without a U, the gap in r²SCAN of a compound with moments on an open d shell can be several times too narrow."]}}